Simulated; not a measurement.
{"formula": "PdGeRuO6", "space_group": "P4_2nm", "property": "altermagnetism and spin splitting", "method": {"name": "r²SCAN", "program": "dft", "known_error": "Its classing of a given order agreed with a second analysis for all 137 antiferromagnets in our tests, so it is as sure as the calculated order and structure."}, "notes": ["These values belong to the calculated collinear order, which may well not be the real one, and another order would have others.", "In the calculated order, spins are opposed in half of the Ru–Ru pairs at 4.49 Å and in half at 5.55 Å. The real crystal's pattern can be another.", "The remaining notes are on the crystal's structure and ground state.", "r²SCAN can choose the wrong magnetic order, or give one to a crystal that really has none."], "caution": "The crystal's structure or ground state is in some doubt; see the notes after the results.", "values": {"is_altermagnet": false, "largest_spin_moment_within_a_sphere_μB": 1.06, "best_other_order_less_best_altermagnet_meV_per_magnetic_atom": -3.3}, "structure": {"cell": {"a": 4.494, "c": 9.102}, "sites": [["Pd", "2a", 0, 0, 0], ["Ge", "2a", 0, 0, 0.3329], ["Ru", "2a", 0, 0, 0.6648], ["O", "4c", 0.1872, 0.1872, 0.4945], ["O", "4c", 0.1924, 0.1924, 0.1743], ["O", "4c", 0.1997, 0.1997, 0.8313]], "relaxed_in": "r²SCAN", "starting_structure": "a calculated one from the Alexandria database"}, "ground_state": {"method": "r²SCAN", "program": "dft", "energy_above_hull_meV_per_atom": 26, "magnetic_order": "antiferromagnetic"}, "notes_on_the_results": {"notes": ["It isn't an altermagnet, since a translation takes one spin's atoms to the other's, which makes the two spins' bands the same at every k-point. Of the orders that were searched, the best altermagnet lies 3.3 meV per Ru higher. That compares the best order of each sort on the structure and k-points of the search's rougher runs, and so leaves out what each gains by relaxing.", "The remaining notes are on the crystal's structure and ground state.", "Without a U, the gap in r²SCAN of a compound with moments on an open d shell can be several times too narrow.", "The ground state leaves out spin–orbit coupling, which is strong on Ru, and can change or remove the moments, and with them the order and any gap."]}}